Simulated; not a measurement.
{"formula": "PdCl2", "space_group": "P2_1/c", "property": "band gap", "method": {"name": "HSE06, without phonons or spin–orbit coupling, but for the values that name the coupling", "program": "dft", "known_error": "We have no test on such crystals, and in our tests on nine compounds of Pd, Pt or Ir without moments, none an oxide, fluoride or chloride, HSE06 missed the measured gap by 0.3 eV on average, either way."}, "notes": ["HSE06's band edges were sought on its k-mesh, at points where the ground state's bands lie at or near their edges, and where its own levels pointed to a narrower gap. So a place that symmetry doesn't fix is usually taken from those bands, and is only rough.", "Coordinates of k are in the reciprocal axes of the conventional cell."], "structure": {"cell": {"a": 5.518, "b": 3.83, "c": 6.456, "beta": 107.63}, "sites": [["Pd", "2a", 0, 0, 0], ["Cl", "4e", 0.2575, 0.243, 0.8145]], "relaxed_in": "r²SCAN+rVV10", "starting_structure": "a calculated one from the Materials Project"}, "values": {"band_gap_eV": 2.09, "gap_type": "indirect", "valence_top_at": "zone-boundary point k = (0.5, 0, 0)", "conduction_bottom_at": "near k = (0.36, 0, −0.39)", "least_direct_gap_eV": 2.46, "least_direct_gap_at": "near k = (0.37, 0, −0.31)", "band_gap_with_spin_orbit_eV": 2.08}, "ground_state": {"method": "r²SCAN+rVV10", "program": "dft", "energy_above_hull_meV_per_atom": 0, "band_gap_eV": 0.77, "magnetic_order": "none"}, "notes_on_the_results": {"notes": ["The gap with spin–orbit coupling is HSE06's, less the 0.01 eV that the coupling takes from the gap in r²SCAN on this structure."]}, "run_times": {"this_property": ["HSE06 single point with band energies (6 atoms, 120 k-points, bands at 6 k-points): 14 s on 16 vCPUs (AMD EPYC).", "r²SCAN single point, 2 runs (6 atoms): 5 s (72 k-points) and 10 s (294 k-points) on 4 vCPUs (AMD EPYC).", "r²SCAN single point with band energies (6 atoms, 160 k-points, bands at 274 k-points): 7 s on 16 vCPUs (AMD EPYC).", "r²SCAN single point with band energies, 2 runs (6 atoms, 160 k-points): 9 s (bands at 22 k-points) and 10 s (bands at 38 k-points) on 4 vCPUs (AMD EPYC).", "r²SCAN+SOC single point with band energies (6 atoms, 120 k-points, with a search for the band edges over many further k-points): 10 s on 16 vCPUs (AMD EPYC).", "Together these used 11 vCPU-minutes.", "Of these, the runs added for a study of the band edges with spin–orbit coupling (methods run: r²SCAN, r²SCAN+SOC) used 6.8 vCPU-minutes.", "A calculation may also rest on runs that weren't added for it."]}}